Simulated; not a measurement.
{"formula": "Th2RuSe", "space_group": "R-3m", "property": "optical response and colour of a metal", "method": {"name": "r²SCAN+rVV10", "program": "dft", "known_error": "In our tests on 21 metals, its reflectance near 633 nm missed the measured one by 4 percentage points in the median, but by 19 to 28 in copper, TiN and AuAl₂, and in an earlier test by 38 in VN."}, "notes": ["The spectrum is that of independent particles, without local fields or spin–orbit coupling. The free electrons' damping isn't calculated, but taken as 0.1 eV. The transitions between bands are smeared by 0.1 eV, and their lifetimes, which would smooth peaks and dips, are left out.", "A reflectance is a flat surface's at normal incidence, and the colour is that of its mirror reflection in daylight. They and ε are means over polarisations. The film is free-standing and has that mean ε, and the sunlight is AM1.5G. The sphere is far smaller than the wavelength, and a value for a range is a mean over photon energy. The dip is the lowest clear local minimum from 390 to 750 nm, and its place is only rough.", "The lowest plasmon is taken as the first energy at which ε₁ rises through zero with an ε₂ under 2, or under 5 if that zero is sharp. The strongest peak of energy loss can lie far higher. Over 8 eV ε₁ often grazes zero, so the plasmon can be many eV wide, and another zero could have counted. Its energy hasn't been tested against measurement."], "structure": {"cell": {"a": 4.067, "c": 22.061}, "sites": [["Th", "6c", 0, 0, 0.2624], ["Ru", "3a", 0, 0, 0], ["Se", "3b", 0, 0, 0.5]], "relaxed_in": "r²SCAN+rVV10", "starting_structure": "a calculated one from the Alexandria database"}, "values": {"unscreened_plasma_energy_of_free_electrons_eV": 2.67, "least_unscreened_plasma_energy_over_polarisations_eV": 1.22, "polarisation_of_plasmon_and_onset": "across c", "lowest_plasmon_eV": 12.28, "interband_onset_eV": null, "reflectance_percent": {"450 nm": 39, "550 nm": 45, "633 nm": 47, "650 nm": 47}, "permittivity_at_633_nm": {"ε1": 8.4, "ε2": 18}, "dip_in_reflectance": {"wavelength_nm": 460, "reflectance_percent": 39}, "interband_ε2": {"0.5 eV": 46, "0.75 eV": 27, "1 eV": 16, "1.25 eV": 18, "1.5 eV": 12, "2 eV": 18, "3 eV": 17, "5 eV": 15}, "colour_CIELAB": {"L*": 72, "a*": 2, "b*": 5, "C*": 5}, "sunlight_absorbed_by_an_opaque_piece_percent": 53, "daylight_through_a_10_nm_film_percent": 29, "width_of_hyperbolic_range_eV": 0.0, "absorption_of_a_small_sphere_in_water_um2_per_um3": {"400 to 700 nm": 11, "700 to 1350 nm": 6.3}, "mean_interband_ε2_from_800_to_2500_nm": 22}, "ground_state": {"method": "r²SCAN+rVV10", "program": "dft", "energy_above_hull_meV_per_atom": 0, "magnetic_order": "none"}, "notes_on_the_results": {"notes": ["The free electrons' plasma energy is 2.67 eV (3.2 across c and 1.2 along c). The plasmon is given for light polarised across c, where the crystal conducts best. That polarisation's ε₁ first rises through zero at 1.15 eV, but with an ε₂ of 14 that is too damped to count as a plasmon. The lowest zero that is sharp, or has little loss, is the plasmon at 12.28 eV.", "Up to 8 eV, the mean ε₂ of the transitions between bands has local peaks of 18 at 2.0 eV, 17 at 3.0 eV and 17 at 4.7 eV. For light polarised across c, the ε₂ of the transitions between bands is already over 1 at 0.3 eV, the lowest energy that is looked at, so no onset is given. A clear window, in which it stays under 1 just above the plasmon, is looked for only where the plasmon lies under 5 eV.", "At 633 nm, depending on the polarisation, it reflects 48% across c and 44% along c, a contrast of 5 points by the unrounded values.", "Between 0.5 and 5 eV, a small sphere of it in water absorbs with its most prominent peak at 1.36 eV, where its cross-section for each volume is 8.1 μm² per μm³ and ε is 3.4 + 11i for the polarisation that absorbs most. By 5 eV that cross-section has risen further, to 37. The sphere's plasmon needs ε₁ near −3.5 and a small ε₂.", "From 0.3 eV, the lowest energy that is looked at, to 1.15 eV, ε₁ is negative for one polarisation and positive for another, and that is the widest of several such stretches. But to count as hyperbolic it has to be larger in size than ε₂ in both, and no such range is 0.05 eV wide. Within that stretch it comes nearest at 0.84 eV, where ε is −19 + 24i across c and 28 + 15i along c."]}, "run_times": {"this_property": ["r²SCAN+rVV10 single point with independent-particle optics (4 atoms, 578 k-points, 289-point k-mesh for the optics, 88 bands, k·p interpolation between the k-points): 22 s on 4 vCPUs (AMD EPYC)."]}}